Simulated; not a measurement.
{"formula": "Sc3PdPt2Ga3", "space_group": "P-62m", "property": "optical response and colour of a metal", "method": {"name": "r²SCAN", "program": "dft", "known_error": "In our tests on 21 metals, its reflectance near 633 nm missed the measured one by 4 percentage points in the median, but by 19 to 28 in copper, TiN and AuAl₂, and in an earlier test by 38 in VN."}, "notes": ["The spectrum is that of independent particles, without local fields or spin–orbit coupling. The free electrons' damping isn't calculated, but taken as 0.1 eV. The transitions between bands are smeared by 0.1 eV, and their lifetimes, which would smooth peaks and dips, are left out.", "A reflectance is a flat surface's at normal incidence, and the colour is that of its mirror reflection in daylight. They and ε are means over polarisations. The film is free-standing and has that mean ε, and the sunlight is AM1.5G. The sphere is far smaller than the wavelength, and a value for a range is a mean over photon energy. The dip is the lowest clear local minimum from 390 to 750 nm, and its place is only rough.", "The lowest plasmon is taken as the first energy at which ε₁ rises through zero with an ε₂ under 2, or under 5 if that zero is sharp. The strongest peak of energy loss can lie far higher. Over 8 eV ε₁ often grazes zero, so the plasmon can be many eV wide, and another zero could have counted. Its energy hasn't been tested against measurement."], "structure": {"cell": {"a": 7.275, "c": 3.37}, "sites": [["Sc", "3f", 0.3987, 0, 0], ["Pd", "1a", 0, 0, 0], ["Pt", "2d", "1/3", "2/3", 0.5], ["Ga", "3g", 0.7276, 0, 0.5]], "relaxed_in": "r²SCAN", "starting_structure": "a calculated one from the Open Quantum Materials Database"}, "values": {"unscreened_plasma_energy_of_free_electrons_eV": 4.06, "least_unscreened_plasma_energy_over_polarisations_eV": 3.16, "polarisation_of_plasmon_and_onset": "along c", "lowest_plasmon_eV": 12.53, "interband_onset_eV": null, "reflectance_percent": {"450 nm": 46, "550 nm": 57, "633 nm": 55, "650 nm": 54}, "permittivity_at_633_nm": {"ε1": 8.2, "ε2": 24}, "dip_in_reflectance": {"wavelength_nm": 440, "reflectance_percent": 45}, "interband_ε2": {"0.5 eV": 22, "0.75 eV": 24, "1 eV": 19, "1.25 eV": 26, "1.5 eV": 23, "2 eV": 25, "3 eV": 15, "5 eV": 8.8}, "colour_CIELAB": {"L*": 80, "a*": -3, "b*": 8, "C*": 9}, "sunlight_absorbed_by_an_opaque_piece_percent": 45, "daylight_through_a_10_nm_film_percent": 19, "width_of_hyperbolic_range_eV": 0.0, "absorption_of_a_small_sphere_in_water_um2_per_um3": {"400 to 700 nm": 14, "700 to 1350 nm": 5.2}, "mean_interband_ε2_from_800_to_2500_nm": 23}, "ground_state": {"method": "r²SCAN", "program": "dft", "energy_above_hull_meV_per_atom": 0, "magnetic_order": "none"}, "notes_on_the_results": {"notes": ["The free electrons' plasma energy is 4.06 eV (3.2 across c and 5.4 along c). The plasmon is given for light polarised along c, where the crystal conducts best. That polarisation's ε₁ first rises through zero at 1.01 eV, but with an ε₂ of 14 that is too damped to count as a plasmon. The lowest zero that is sharp, or has little loss, is the plasmon at 12.53 eV.", "Up to 8 eV, the mean ε₂ of the transitions between bands has local peaks of 27 at 1.3 eV and 27 at 2.1 eV. For light polarised along c, the ε₂ of the transitions between bands is already over 1 at 0.3 eV, the lowest energy that is looked at, so no onset is given. A clear window, in which it stays under 1 just above the plasmon, is looked for only where the plasmon lies under 5 eV.", "At 633 nm, by axis, ε is 14 + 26i across c and −3.9 + 19i along c. Depending on the polarisation, it reflects 53% across c and 57% along c, a contrast of 4 points.", "The absorption of a small sphere of it in water has no strong, clear peak between 0.5 and 5 eV, but rises to 59 μm² per μm³ by 5 eV. The sphere's plasmon needs ε₁ near −3.5 and a small ε₂.", "From 1.50 eV to 2.18 eV, ε₁ is negative for one polarisation and positive for another, and that is the widest of several such stretches. But to count as hyperbolic it has to be larger in size than ε₂ in both, and no such range is 0.05 eV wide. Within that stretch it comes nearest at 1.88 eV, where ε is 14 + 22i across c and −4.8 + 21i along c."]}, "run_times": {"this_property": ["r²SCAN single point with independent-particle optics (9 atoms, 468 k-points, 142 bands, k·p interpolation between the k-points): 2.0 min on 4 vCPUs (AMD EPYC)."]}}